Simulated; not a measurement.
{"property": "migration barrier of a dopant or an impurity", "host": "Si2N2O", "host_structure": "orthorhombic", "guest": "W", "defect": "interstitial W", "charge": 2, "unpaired_electrons": 2, "choice_of_charge": "A rough first look in r²SCAN tried the charges +6, +5, +4, +3 and +2, and set aside +6, for which it had no lowest form that held its carriers. This one was taken as the lowest of the rest over part of the gap. It needn't be the stable one at a given Fermi level.", "definition": "The highest point of the lowest path that was found on which the guest can travel without end in at least one direction, counted from the defect's lowest form (a form is a relaxed local minimum), at a fixed charge and spin. As for diffusion in equilibrium, the path needn't pass through that form, though a guest that starts there has to get out of it first. The guest may take a host atom's site while that atom stays beside it (within 3.3 Å for the lowest form, unless the path has a lower one, and about 4.7 Å on the way, or 0.3 Å more in the larger cell). It leaves out the energy to form the defect, and any trapping at others.", "method": "Plane-wave PAW DFT in our DFT code, on the host's r²SCAN lattice, with the supercell fixed and all atoms free. Forms were relaxed from many starts and joined by climbing-image elastic bands, in r²SCAN at 420 eV, in 80 sites with one mean-value k-point. The search then went on from its low forms and hops in 240 sites with the Γ point. In all it took 458 relaxations and 365 bands in r²SCAN. r²SCAN's barrier is from single points on the deciding structures, at 520 eV with one mean-value k-point. HSE06's adds to each of those the change from r²SCAN to HSE06 in the 80-site cell, where both relaxed the forms and the bands. HSE06 had no search of its own. The number of unpaired electrons was held, and a path on which it changes could be lower. A charged cell has a uniform background, and no correction, which would nearly cancel in a barrier. There is no zero-point, thermal, spin–orbit or added dispersion term.", "known_errors": "Against measured barriers of interstitials, r²SCAN missed 13 in covalent semiconductors, mostly silicon, by 0.11 eV on average (at worst 0.75 too low); 5 of H, Li and He in TiO₂, SnO₂ and In₂O₃ by 0.42 eV on average (at worst 1.15 too low); and 10 loosely measured ones, most in nitrides, by 0.43 eV on average (at worst 1.15 too low). HSE06 did about as well. None was of a halogen or in HfO₂, ZrO₂ or Al₂O₃, and a measured barrier can include trapping or be along a harder direction. The search can miss a lower form or path. A second one, with other random starts and twice the effort, moved 3 of 97 barriers by over 0.1 eV. VASP, on the same structures, came within 0.02 eV of 18 r²SCAN barriers of closed-shell defects in hosts with a gap, on average, and 0.11 at worst.", "doubts": ["Some of these results are doubtful; see the notes after them."], "migration_barrier_eV": {"r2SCAN": 0.97, "HSE06": 0.99}, "r2SCAN_barrier_is_for_travel": "along [0 0 1]", "directions": {"about": "These are r²SCAN's as relaxed, and those by extent count from form A. Directions and planes are in the conventional cell, and stand for their equivalents, which together may span more dimensions than one path does. All but the lowest had a lighter search, and so are upper bounds.", "r2SCAN_barriers_by_extent_of_travel_eV": {"along [0 0 1]": 0.98}}, "path": {"about": "Structures and energies here are r²SCAN's as relaxed, before the final single points, and energies count from form A. A letter stands for all of a form's copies by symmetry, and a hop may be taken either way. Up to five of the lowest forms are listed, with those on the path. Other atoms than those named may lie well off their sites.", "forms": {"A": {"r2SCAN_energy_eV": 0.0, "is": "W between the sites. Nearest to the guest are 2 O at 2.18 Å and 4 N at 2.33 to 2.56 Å."}, "B": {"r2SCAN_energy_eV": 0.5, "is": "W between the sites. Nearest to the guest are 3 O at 2.18 to 2.24 Å, 2 N at 2.25 Å and 1 O at 2.61 Å."}, "C": {"r2SCAN_energy_eV": 0.56, "is": "W between the sites. Nearest to the guest are 1 O at 2.08 Å, 4 N at 2.34 to 2.52 Å and 1 O at 2.48 Å."}, "D": {"r2SCAN_energy_eV": 0.77, "is": "W between the sites. Nearest to the guest are 2 O at 2.21 to 2.27 Å, 3 N at 2.24 to 2.26 Å, 1 Si at 2.42 Å and 1 Si at 2.65 Å."}, "E": {"r2SCAN_energy_eV": 1.99, "is": "W between the sites. Nearest to the guest are 3 N at 2.03 to 2.14 Å and 2 O at 2.20 to 2.39 Å."}}, "hops": [{"hop": 1, "between": ["A", "C"], "largest_moves": "W by 1.9 Å", "r2SCAN_energies_along_it_eV": [0.0, 0.33, 0.68, 0.98, 0.56], "is_the_highest": true, "its_moments_or_occupations_change_on_the_way": true}, {"hop": 2, "between": ["A", "C"], "largest_moves": "W by 1.4 Å", "r2SCAN_energies_along_it_eV": [0.0, 0.38, 0.81, 0.7, 0.56]}], "a_sequence_of_hops_that_repeats": [1, 2], "at_the_highest_saddle": "Nearest to the guest are 2 O at 2.06 to 2.23 Å and 2 N at 2.34 Å."}, "other_spins_with_energies_over_this_lowest_form": [{"unpaired_electrons": 4, "lowest_form_eV": {"r2SCAN": 0.02, "HSE06": 0.06}, "top_of_its_path_eV": {"r2SCAN": 0.76, "HSE06": 0.77}}, {"unpaired_electrons": 0, "is_a_closed_shell": true, "lowest_form_eV": {"r2SCAN_in_the_smaller_cell": 0.6}, "top_of_its_path_eV": {"r2SCAN_in_the_smaller_cell": 1.99}}], "r2SCAN_as_relaxed_by_sites_in_the_supercell_eV": {"80": 0.93, "240": 0.98, "80, for the larger cell's form and saddle": 0.93}, "structures": {"about": "The cells are the host's r²SCAN ones. The atoms are those within 4.5 Å of the guest, in Å from it, as r²SCAN relaxed them. The saddle needn't lie beside the lowest form.", "space_group": "Cmc2_1 (36)", "conventional_cell_ang": [[8.884, 0.0, 0.0], [0.0, 5.501, 0.0], [0.0, 0.0, 4.856]], "supercell_ang": [[8.884, 11.003, 0.0], [8.884, -11.003, 0.0], [8.884, 0.0, -14.568]], "lowest_form": ["W 0.00 0.00 0.00", "O -0.02 2.04 0.76", "O -0.02 -1.21 -1.82", "N 1.77 -1.51 0.09", "N -1.82 -1.50 0.09", "N 2.24 1.11 0.02", "N -2.30 1.12 0.02", "Si 1.61 -1.45 -1.66", "Si -1.66 -1.46 -1.66", "Si 2.83 -0.32 0.87", "Si -2.87 -0.32 0.86", "Si 1.59 2.48 0.88", "Si -1.64 2.48 0.88", "O -0.02 -1.08 2.98", "N 2.48 -0.19 -2.39", "N -2.53 -0.19 -2.39", "O -0.02 -3.45 0.59", "Si 2.80 1.32 -1.64", "N 2.48 -0.17 2.53", "Si -2.85 1.33 -1.64", "Si 1.53 -3.11 0.85", "N -2.53 -0.17 2.52", "Si -1.58 -3.11 0.85", "Si 1.55 -1.42 3.28", "Si -1.60 -1.41 3.28", "N 1.89 2.57 -2.37", "N -1.94 2.57 -2.37", "N 1.97 2.59 2.52", "N -2.02 2.59 2.52", "N 1.96 -2.95 -2.38", "N -2.01 -2.95 -2.38", "N 1.92 -2.92 2.50", "N -1.97 -2.91 2.50", "N 1.92 3.93 0.07", "N -1.96 3.93 0.07", "O 4.38 -0.60 0.54", "O -4.42 -0.61 0.54"], "highest_saddle": ["W 0.00 0.00 0.00", "O 0.00 -1.36 1.56", "O 0.00 1.97 -1.05", "N -2.19 -0.14 0.81", "N 2.19 -0.14 0.81", "Si -1.65 -1.56 1.71", "Si 1.65 -1.56 1.71", "N -1.87 -1.55 -1.53", "N 1.87 -1.55 -1.53", "Si -2.87 -0.33 -0.82", "Si 2.87 -0.33 -0.82", "Si -1.61 2.43 -0.80", "Si 1.61 2.43 -0.80", "N -2.53 1.18 -1.56", "N 2.53 1.18 -1.56", "N -1.93 2.57 0.88", "N 1.93 2.57 0.88", "Si -2.82 1.33 1.66", "Si 2.82 1.33 1.66", "O 0.00 -3.43 -0.96", "Si -1.58 -3.12 -0.79", "Si 1.58 -3.12 -0.79", "O 0.00 -1.09 -3.49", "N -2.02 -2.98 0.88", "N 2.02 -2.97 0.88", "Si -1.57 -1.44 -3.25", "Si 1.57 -1.44 -3.25", "N -2.01 -1.62 3.34", "N 2.01 -1.62 3.34", "N -2.48 1.14 3.32", "N 2.48 1.14 3.32", "O 0.00 2.07 3.81"]}, "notes_on_the_results": {"doubts": ["If the spin changes on the way, to 4 unpaired electrons, the barrier in r²SCAN could be as low as 0.76 eV. The crossing between the spins wasn't calculated.", "If the spin changes on the way, to 4 unpaired electrons, the barrier in HSE06 could be as low as 0.77 eV. The crossing between the spins wasn't calculated."]}, "warnings_in_any_run_including_those_set_aside": {"cutoff_below_recommended": "The cutoff of 420 eV is below the recommended 500 eV.", "changed_orbitals": "An atom's p, d or f electrons moved to other orbitals or atoms between two SCF runs.", "changed_spin": "The magnetic moment of an atom or the cell changed by 0.1 Bohr magnetons between two SCF runs.", "neb_electronic_states": "The barrier may be based on energies from two different electronic states.", "barrier_in_doubt": "The path is highest at an end point, so it has no barrier, to the accuracy of force_tolerance.", "neb_end_point": "The first end point is at least 0.448 eV higher than another geometry on the same side of the energy maximum, so the barrier from this end point is underestimated."}, "run_times": ["a first look at one charge, with several r²SCAN relaxations side by side, in our DFT code (81 atoms): 249 s on 16 vCPUs (AMD EPYC).", "a stretch of the search, which is many r²SCAN relaxations and elastic bands, in our DFT code, 14 runs (81 to 241 atoms): 1,510 to 6,977 s each on 16 vCPUs (AMD EPYC, Intel Xeon).", "r²SCAN single point, in our DFT code, 12 runs (81 atoms): 10 to 69 s each on 16 vCPUs (AMD EPYC, Intel Xeon).", "r²SCAN single point, at the higher cutoff and on the finer mesh, in our DFT code, 7 runs (241 atoms): 88 to 146 s each on 16 vCPUs (AMD EPYC).", "relaxations in r²SCAN and then in HSE06, in our DFT code, 2 runs (81 atoms): 109 to 136 s each on 16 vCPUs (AMD EPYC).", "elastic bands in r²SCAN and then in HSE06, with their ends' relaxations, in our DFT code, 5 runs (81 atoms): 561 to 1,138 s each on 16 vCPUs (AMD EPYC).", "HSE06 single point, in our DFT code, 2 runs (81 atoms): 95 to 98 s each on 16 vCPUs (AMD EPYC)."]}